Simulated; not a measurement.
{"formula": "Na3Cr3MoO8", "space_group": "C2/m", "property": "band gap", "method": {"name": "HSE06, without phonons or spin–orbit coupling", "program": "dft", "known_error": "In our tests on 44 magnetic insulators of 3d metals, HSE06 missed the measured gap, mostly an edge of absorption, by 0.7 eV on average, and was usually too wide."}, "notes": ["Whether the gap is direct is judged in the zone of the magnetic cell, which is twice as large as the crystal's primitive cell and folds its bands.", "An atomic sphere holds only a third to three quarters of a 4d or 5d ion's spin.", "The remaining notes are on the crystal's structure and ground state.", "The gap in r²SCAN+U may be too narrow, but a U on Mo or W can also open a gap in a crystal that is really a metal.", "r²SCAN+U can choose the wrong magnetic order, or give one to a crystal that really has none."], "caution": "Some of these results are doubtful; see the notes after them.", "structure": {"cell": {"a": 10.462, "b": 5.945, "c": 6.432, "beta": 122.82}, "sites": [["Na", "2a", 0, 0, 0], ["Na", "4e", 0.25, 0.25, 0], ["Cr", "2d", 0, 0.5, 0.5], ["Cr", "4f", 0.25, 0.25, 0.5], ["Mo", "2c", 0, 0, 0.5], ["O", "4i", 0.2366, 0, 0.6964], ["O", "4i", 0.2699, 0, 0.3049], ["O", "8j", 0.0199, 0.2489, 0.3072]], "relaxed_in": "r²SCAN+U (U = 1 eV on Cr and 2.7 eV on Mo)", "starting_structure": "a calculated one from the Alexandria database"}, "values": {"band_gap_eV": 1.64, "gap_type": "indirect, but nearly direct", "least_direct_gap_eV": 1.65, "sizes_of_the_largest_moments_within_atomic_spheres_μB": {"Cr": 2.48, "Mo": 1.06}}, "ground_state": {"method": "r²SCAN+U", "program": "dft", "energy_above_hull_meV_per_atom": 52, "band_gap_eV": 1.47, "magnetic_order": "antiferromagnetic"}, "notes_on_the_results": {"notes": ["Those differ slightly, which adds to the error of any difference between the runs, and can by itself fail a check.", "HSE06 can hold up moments and open a false gap in a compound of a 4d or 5d metal that is really a metal, as many ruthenates and molybdates are.", "The remaining notes are on the crystal's structure and ground state.", "In rougher runs, whose k-points may differ, another magnetic order lies only 2.3 meV per Cr or Mo atom above the one that is given, and has a gap in r²SCAN+U that is about 0.4 eV narrower.", "In its magnetic order, a distortion shifts atoms by up to 0.02 Å, which is averaged out in the structure that is given."]}, "run_times": {"this_property": ["HSE06 single point with band energies, 2 runs (30 atoms, 24 k-points, bands at 4 k-points, spin-polarised): 45 to 46 s each on 16 vCPUs (AMD EPYC).", "PBEsol+U single point (30 atoms, 8 k-points, spin-polarised): 38 s on 4 vCPUs (Intel Xeon).", "PBEsol+U search for the lowest filling of the orbitals (30 atoms, 8 k-points, spin-polarised, light settings): 1.7 min on 4 vCPUs (Intel Xeon).", "PBEsol+U single point (30 atoms, 8 k-points, spin-polarised): 20 s on 4 vCPUs (Intel Xeon).", "Together these used 35 vCPU-minutes."]}}